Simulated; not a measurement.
{"formula": "Sr2AgFe2N3", "space_group": "C2/c", "property": "relaxed structure and formation energy", "method": {"name": "r²SCAN", "program": "dft", "known_error": "On compounds other than oxides and halides in our tests, it missed measured formation enthalpies by 0.06 eV per atom and volumes by 1.6% on average. Its competing phases and elements may have used any of our builds. Put on one zero, their energies agreed within 0.13 meV per atom in nine of ten, but about one magnetic run in fifty ended in another state."}, "notes": ["A learned potential took the relaxation's first steps, and DFT finished it. No distortion of lower symmetry was looked for, except any that an order of spins or orbitals brings, so the crystal may be unstable against one.", "The hull is built from a list of measured and predicted phases of these elements, in the same method. Most of those were relaxed by a learned potential and then loosely by DFT, which in a few left the potential's cell as it was.", "In our tests the cohesive energies of 22 transition metals missed by 0.4 eV per atom on average, and a compound carries its elements' errors in proportion.", "A label such as N1 counts that element's sites, in the structure's order.", "Our list of phases has no other structure of this formula, so none was compared.", "Its gap is called direct or indirect in the zone of the magnetic cell, which is twice as large as the crystal's primitive cell and folds its bands.", "r²SCAN can choose the wrong magnetic order, or give one to a crystal that really has none.", "r²SCAN puts the magnetic metals Cr, Fe and Co too low in energy beside many of their compounds, so this crystal's energy above the hull may be too high."], "caution": "Some of these results are doubtful; see the notes after them.", "values": {"formation_energy_eV_per_atom": -0.547, "energy_above_hull_meV_per_atom": 18, "cohesive_energy_eV_per_atom": 4.32, "band_gap_eV": 0.55, "gap_is_direct": false, "least_direct_gap_eV": 0.68, "density_g_per_cm3": 5.64, "volume_Å3_per_atom": 16.08, "magnetic_order": "antiferromagnetic", "kind_of_order_is_decided_in_this_method": true, "net_moment_μB_per_formula_unit": 0.0, "dimensions_of_bonding": 3, "is_polar": false, "nearest_neighbours_Å": {"Fe–N": 1.86, "Ag–N": 2.21, "Sr–N": 2.58}, "neighbours": {"Ag": "2 N at 2.21 Å (152° apart), 4 Fe (2 at 2.68 and 2 at 2.85 Å) and 6 Sr (2 at 3.20, 2 at 3.44 and 2 at 3.46 Å)", "Sr": "5 N at 2.58 to 2.90 Å, 3 Fe (1 at 3.18, 1 at 3.28 and 1 at 3.35 Å) and 3 Ag (1 at 3.20, 1 at 3.44 and 1 at 3.46 Å)", "Fe": "3 N (1 at 1.86, 1 at 1.90 and 1 at 1.93 Å), 2 Fe at 2.44 and 2.61 Å, 2 Ag at 2.68 and 2.85 Å and 3 Sr (1 at 3.18, 1 at 3.28 and 1 at 3.35 Å)", "N1": "2 Fe at 1.86 Å (89° apart) and 4 Sr (2 at 2.64 and 2 at 2.90 Å)", "N2": "2 Fe at 1.90 and 1.93 Å (79° apart), 1 Ag at 2.21 Å and 3 Sr (1 at 2.58, 1 at 2.64 and 1 at 2.84 Å)"}, "shortest_distances_of_other_pairs_Å": {"Sr–Sr": 3.69}, "lowest_mixture_of_other_formulas": [{"formula": "Sr3Fe3N5", "space_group": "P-1", "share_of_atoms": 0.688, "formation_energy_eV_per_atom": -0.65, "structure_is_from": "the Materials Project"}, {"formula": "Sr3FeN3", "space_group": "P6_3/m", "share_of_atoms": 0.146, "formation_energy_eV_per_atom": -0.805, "structure_is_from": "the Materials Project"}, {"formula": "Ag", "share_of_atoms": 0.125}, {"formula": "Fe", "share_of_atoms": 0.042}], "energy_above_that_mixture_meV_per_atom": 18}, "structure": {"cell": {"a": 6.74, "b": 11.357, "c": 6.721, "beta": 90.94}, "sites": [["Ag", "4e", 0, 0.1829, 0.25], ["Sr", "8f", 0.2515, 0.4326, 0.102], ["Fe", "8f", 0.1287, 0.297, 0.6069], ["N", "4e", 0, 0.5868, 0.25], ["N", "8f", 0.15, 0.136, 0.5338]], "relaxed_in": "r²SCAN", "before_relaxation": {"source": "a calculated one from the Open Quantum Materials Database", "space_group": "C2/c", "cell": {"a": 6.653, "b": 11.205, "c": 6.652, "beta": 90.03}, "sites": [["Ag", "4e", 0, 0.189, 0.25], ["Sr", "8f", 0.2492, 0.4296, 0.0992], ["Fe", "8f", 0.1301, 0.2972, 0.6032], ["N", "4e", 0, 0.5878, 0.25], ["N", "8f", 0.1534, 0.1372, 0.5358]]}}, "notes_on_the_results": {"notes": ["Through its 5 N, Sr shares edges with 5 Sr and 1 Fe, and corners with 2 Sr (Sr–N–Sr 97 to 171°) and 8 Fe. Through its 3 N, Fe shares edges with 1 Sr and 1 Fe, and corners with 8 Sr and 1 Fe (Fe–N–Fe 89°). That count leaves out Ag.", "The formation energy is relative to fcc Ag, fcc Sr (ferromagnetic in r²SCAN, unlike the real metal; the moments lower that metal by about 8 meV per Sr atom), ferromagnetic bcc Fe and N₂ molecules.", "Without a U, the gap in r²SCAN of a compound with moments on an open d shell can be several times too narrow."]}, "run_times": {"relaxation_and_ground_state": ["The learned potential PET-OMat, first guess at the structure, which DFT may not use (16 atoms): 8 s on 4 vCPUs (AMD EPYC).", "r²SCAN single point, 3 runs (16 atoms, spin-polarised): from 17 s (36 k-points) to 18 s (32 k-points) on 4 vCPUs (AMD EPYC), summing to 52 s.", "r²SCAN single point, 30 runs: from 7 s (16 atoms, 180 k-points, light settings) to 57 s (32 atoms, 90 k-points, spin-polarised, light settings) on 16 vCPUs (AMD EPYC), summing to 15 min.", "r²SCAN relaxation, 5 runs (spin-polarised): from 38 s (32 atoms, 45 k-points, 6 steps) to 70 s (16 atoms, 144 k-points, 13 steps) on 16 vCPUs (AMD EPYC), summing to 4.7 min.", "r²SCAN single point with band energies, 3 runs (32 atoms, 72 k-points, spin-polarised): from 41 s (bands at 15 k-points) to 1.9 min (bands at 156 k-points) on 16 vCPUs (AMD EPYC), summing to 3.9 min.", "Together these used 6.4 vCPU-hours."]}}